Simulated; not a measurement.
{"formula": "GaBi", "space_group": "P4/nmm", "property": "Bader charges", "method": {"name": "r²SCAN+rVV10, with Bader's analysis of the density", "program": "our DFT code", "known_error": "In our tests on over 100 crystals, our DFT code's and VASP's mean charges of an element differed by 0.01 e in the median, and by about 0.3 e at most, in perchlorates, where our DFT code's match a calculation with all the electrons."}, "notes": ["A Bader charge is not an oxidation state: in a salt it's usually smaller, and in an alloy it also counts how the atoms share the space.", "Our own script averages the atoms' charges, and gives any maximum of the density on a bond between two like atoms of a non-metal or metalloid to those atoms.", "Electrons between the atoms, as in an electride, count as an atom's unless the density has a maximum there.", "The values leave out spin–orbit coupling."], "caution": "The crystal's structure or ground state is in some doubt; see the notes after the results.", "structure": {"origin_choice": 2, "cell": {"a": 4.405, "c": 5.702}, "sites": [["Ga", "2a", 0.75, 0.25, 0], ["Bi", "2c", 0.25, 0.25, 0.3224]], "relaxed_in": "r²SCAN+rVV10", "starting_structure": "a calculated one from the Alexandria database"}, "values": {"mean_charges_e": {"Ga": 0.13, "Bi": -0.13}, "mean_basin_volumes_Å3": {"Ga": 21.1, "Bi": 34.3}}, "ground_state": {"method": "r²SCAN+rVV10", "program": "our DFT code", "energy_above_hull_meV_per_atom": 77, "magnetic_order": "none"}, "notes_on_the_results": {"notes": ["The remaining notes are on the crystal's structure and ground state.", "Another structure of this formula, one from the Materials Project in space group F-43m, lies 73 meV per atom below the crystal.", "Spin–orbit coupling takes the ground state's density of states at the Fermi level from 0.31 to 0.21 per eV per atom."]}, "run_times": {"this_property": ["Our DFT code, r²SCAN+rVV10 single point with Bader charges (4 atoms, 1,936 k-points): 18 s on 4 vCPUs (AMD EPYC)."]}}